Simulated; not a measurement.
{"formula": "Ba3Sc2S6", "space_group": "I4/mmm", "property": "relaxed structure and formation energy", "method": {"name": "r²SCAN+rVV10", "program": "dft", "known_error": "On compounds with a large volume per atom in our tests, it missed measured formation enthalpies by 0.06 eV per atom and volumes by 1.7% on average. Its competing phases and elements may have used any of our builds. Put on one zero, their energies agreed within 0.13 meV per atom in nine of ten, but about one magnetic run in fifty ended in another state."}, "notes": ["A learned potential took the relaxation's first steps, and DFT finished it. No distortion of lower symmetry was looked for, except any that an order of spins or orbitals brings, so the crystal may be unstable against one.", "The hull is built from a list of measured and predicted phases of these elements, in the same method. Most of those were relaxed by a learned potential and then loosely by DFT, which in a few left the potential's cell as it was.", "In our tests the cohesive energies of 22 transition metals missed by 0.4 eV per atom on average, and a compound carries its elements' errors in proportion.", "A label such as Ba1 counts that element's sites, in the structure's order.", "The formation energy is relative to bcc Ba, hcp Sc (ferromagnetic in r²SCAN+rVV10, unlike the real metal; the moments lower that metal by about 40 meV per Sc atom) and orthorhombic S₈.", "The gap in r²SCAN+rVV10 is typically 20 to 30% too narrow, by our tests."], "values": {"formation_energy_eV_per_atom": -2.358, "energy_above_hull_meV_per_atom": 55, "cohesive_energy_eV_per_atom": 5.41, "band_gap_eV": 1.3, "gap_is_direct": true, "least_direct_gap_eV": 1.3, "density_g_per_cm3": 3.83, "volume_Å3_per_atom": 27.38, "magnetic_order": "none", "dimensions_of_bonding": 3, "is_polar": false, "nearest_neighbours_Å": {"Sc–S": 2.38, "Ba–S": 3.11}, "neighbours": {"Ba1": "8 S at 3.20 Å [BaS₈ cube]", "Ba2": "9 S (1 at 3.11, 4 at 3.38 and 4 at 3.53 Å)", "Sc": "5 S (1 at 2.38 and 4 at 2.51 Å) [ScS₅ square pyramid]", "S1": "1 Sc at 2.38 Å and 5 Ba (1 at 3.11 and 4 at 3.53 Å)", "S2": "2 Sc at 2.51 Å (157° apart) and 4 Ba (2 at 3.20 and 2 at 3.38 Å)"}, "shortest_distances_of_other_pairs_Å": {"Ba–Sc": 3.93}, "lowest_mixture_of_other_formulas": [{"formula": "BaSc2S4", "space_group": "Pnma", "share_of_atoms": 0.636, "formation_energy_eV_per_atom": -2.345, "structure_is_by_analogy": true}, {"formula": "BaS", "space_group": "Fm-3m", "share_of_atoms": 0.364, "formation_energy_eV_per_atom": -2.448, "structure_is_from": "the Materials Project"}], "energy_above_that_mixture_meV_per_atom": 24}, "structure": {"cell": {"a": 4.927, "c": 24.814}, "sites": [["Ba", "2a", 0, 0, 0], ["Ba", "4e", 0, 0, 0.1758], ["Sc", "4e", 0, 0, 0.3971], ["S", "4e", 0, 0, 0.301], ["S", "8g", 0, 0.5, 0.0826]], "relaxed_in": "r²SCAN+rVV10", "before_relaxation": {"source": "a calculated one from the Alexandria database", "space_group": "I4/mmm", "cell": {"a": 4.966, "c": 25.129}, "sites": [["Ba", "2a", 0, 0, 0], ["Ba", "4e", 0, 0, 0.1756], ["Sc", "4e", 0, 0, 0.3963], ["S", "4e", 0, 0, 0.3011], ["S", "8g", 0, 0.5, 0.0831]]}}, "notes_on_the_results": {"notes": ["Through its 8 S, Ba1 shares faces with 2 Ba, edges with 4 Ba and 8 Sc, and corners with 8 Ba. Through its 9 S, Ba2 shares faces with 5 Ba and 4 Sc, edges with 4 Ba, and corners with 8 Ba and 1 Sc. Through its 5 S, Sc shares faces with 4 Ba, edges with 4 Ba, and corners with 1 Ba and 4 Sc (Sc–S–Sc 157°).", "The crystal lies 55 meV per atom above another structure of this formula, one from our own calculations in space group R-3c. That structure has a formation energy of −2.413 eV per atom and 25.6 Å³ per atom, and is listed with 22 atoms in its primitive cell. On its own mesh of k-points, that structure's gap is 2.1 eV in r²SCAN+rVV10.", "The relaxed crystal is itself among the listed phases, one from Alexandria.", "No moments survive from a start with parallel spins.", "The band gap is direct, at the zone-boundary point k = (0.5, 0.5, 0). The valence bands are as high at the zone-boundary point k = (0.5, 0.5, 0.5), to within 0.01 eV. Here k is in the reciprocal axes of the conventional cell."]}, "run_times": {"relaxation_and_ground_state": ["The learned potential PET-MAD, first guess at the structure, which DFT may not use (11 atoms): 14 s on 4 vCPUs (Intel Xeon).", "r²SCAN+rVV10 single point, 2 runs (11 atoms): 14 s (128 k-points) and 24 s (49 k-points, spin-polarised) on 4 vCPUs (Intel Xeon).", "r²SCAN+rVV10 relaxation (11 atoms, 49 k-points, 6 steps): 8 s on 4 vCPUs (AMD EPYC 9R45).", "r²SCAN+rVV10 single point with band energies, 3 runs (11 atoms, 49 k-points): from 6 s (bands at 25 k-points) to 11 s (bands at 10 k-points) on 4 vCPUs, summing to 26 s.", "Together these used 5.7 vCPU-minutes."]}}